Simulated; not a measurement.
{"film": "amorphous In–Zn oxide (In:Zn = 5:1)", "defect": "an oxygen vacancy", "method": "Plane-wave PAW DFT in VASP 6.6.1, with the potentials In_d, Ga_d_GW, Zn, O and H, at 450 eV, in a periodic amorphous cell of about 72 metal atoms, made self-consistent at the one k-point (¼, ¼, ¼). Each run begins with a rough one in PBEsol, which in a charged cell gives a BRMIX warning, as it starts from neutral atoms. Every run is a single point at a structure that r²SCAN relaxed in our DFT code, in a cell that a learned potential had quenched. A defect's structure is a minimum from a search about one site. It needn't be the lowest there, nor its charge the stable one. The cell has one defect for about 100 O, and a uniform background cancels any charge. Its O are matched to the perfect film's by the least movement, which also names any vacant site, and a distance from the defect is from the nearest of that site and its H. The O K edge is the absorption of X-rays by one O's 1s electron, in the dipole approximation, as the mean of three polarisations. The cell is made self-consistent, without spin, with a whole 1s electron or half of one taken from that O and from the cell, in the meta-GGA r²SCAN or LAK. With that density held, the empty levels are found at four special k-points. A line's energy is its level, plus the cost in total energy of the whole hole in the same functional, plus one constant for each method, which puts crystalline ZnO's highest peak at 537.6 eV, the median of seven published spectra, which span 1.1 eV. Lines are Gaussians, 1 eV wide at half height, and there are no vibrations or excitations of a second electron. Everything is for 528 to 548 eV. The edge is where the cross-section first reaches 0.25 Mb, the mean energy is weighted by it, and a peak is a maximum that stands out by 3% of the highest. An initial-state shift is the depth of r²SCAN's 1s level with no hole, less the mean in the perfect cell. For that, the levels of the half of the atoms that lie furthest from the defect are aligned with the perfect cell's. The O is the hydroxyl's, or at a vacancy the one within 4 Å whose level the vacancy changes most, up or down. It's compared with the O at the same site of the perfect film. A film's spectrum would be the mean over all its O. The initial-state shifts aren't corrected for the charged defect's periodic images or background. In, Ga and Zn count as bonded to O within 2.65, 2.35 and 2.5 Å, and to H within 2.45, 2.2 and 2.25, and H to O within 1.3.", "film's_making": "The film is modelled by 7 cubic, periodic and stoichiometric cells of 174 atoms, with no surface and no hydrogen of their own. A learned potential cooled each from a melt, at 30 K/ps from 1,900 to 700 K, at no pressure. Most compositions were cooled more slowly, but those like this one then tend to crystallise. 1 more of this film's cells was dropped for beginning to crystallise. r²SCAN relaxed the cells to zero pressure, though a cube keeps a shear stress of about 1 GPa, and aged them: it put a vacancy (neutral, and +2) or a proton at each O, or a hydride beside each metal atom, relaxed, undid that and relaxed again, and kept any form that was over 0.04 eV lower with no O–O or metal–metal bond. A wider search can still find lower ones. A sputtered or ALD film isn't made so, and its structure may differ.", "known_errors": "At three sites in r²SCAN with a whole hole, a 3×3×3 mesh in place of the four k-points changed the cross-section by 1% on average, and moved the edge and peaks by at most 0.1 eV, though a faint peak can come or go. No larger cell was tried, and no second code has repeated a spectrum.", "lab_check": "Six measured peaks of crystalline β-Ga₂O₃, In₂O₃ and Mg(OH)₂ were compared with our nearest ones. On the scale that we had fixed beforehand, from the highest peaks of ZnO and MgO, r²SCAN's with a whole hole were 1.0 eV off on average, or 30% of the peaks' spacing, which misses our bar of 15%. That matched different peaks of MgO, so after seeing the spectra we set the scale here on ZnO alone. On it the miss is 0.5 eV (15%) with a whole hole in either functional, which is no fresh test. Half a hole does as well on the oxides, but gives no separate first peak in the hydroxide. The heights weren't checked, and we found no measured spectrum of a film like these or of a defect.", "series": "O K edges: oxygen vacancies in amorphous In–Zn oxide (In:Zn = 5:1)", "cell": {"name": "cell 2, site 88", "atoms_with_no_defect": "In60 Zn12 O102", "side_Å": 13.31, "film's_density_g/cm³": 6.63}, "charge": "+2", "metals_about_the_vacant_site_in_the_perfect_film": "InZn2", "atoms_within_4_Å_of_the_defect_or_described_below,_by_their_numbers_in_this_cell,_xyz_in_Å": "the vacant site: 0.00 0.00 0.00; In 48: 1.93 -1.02 1.03; Zn 64: -0.88 2.27 -0.09; Zn 66: -1.61 -0.25 -2.13; O 76: -1.45 -1.95 -1.21; O 82: 2.87 -0.73 -0.71; O 75: -2.33 1.70 0.96; O 129: 0.71 -1.87 2.31; O 95: 0.24 -0.32 -3.09; O 133: -2.05 -1.92 1.77; O 128: -0.19 2.91 -1.73; O 123: -2.74 1.31 -1.86; In 22: 2.41 -0.45 -2.66; O 79: 0.12 3.48 1.01; In 16: -0.81 -1.13 3.41; In 18: -1.47 -3.40 0.33; O 101: 3.10 0.29 2.05; In 55: -3.42 -0.37 1.61; O 161: -2.16 0.44 3.32", "O": "atom 82", "is": "the most changed O within 4 Å", "neighbours_(and_how_many_O_each_metal_has)": "In at 2.00 Å (4 O), In at 2.03 Å (5 O), In at 2.19 Å (5 O)", "from_the_defect_Å": 3.04, "in_the_perfect_film": "In at 1.99 Å (5 O), In at 2.07 Å (5 O), In at 2.11 Å (5 O)", "moved_from_there_Å": 0.08, "initial-state_shift_in_r²SCAN_eV": 0.48, "of_which_the_change_from_the_perfect_film_eV": 0.71, "absorption_in_the_perfect_film": {"cross-section_in_Mb_at_every_0.5_eV_from_528_eV": {"r²SCAN, whole hole": "0.00 0.00 0.00 0.00 0.01 0.05 0.13 0.31 0.56 0.74 0.86 0.84 0.71 0.69 0.67 0.63 0.61 0.58 0.56 0.64 0.69 0.62 0.57 0.56 0.58 0.59 0.51 0.41 0.38 0.39 0.40 0.37 0.35 0.39 0.42 0.38 0.33 0.32 0.35 0.36 0.36", "r²SCAN, half a hole": "0.00 0.00 0.00 0.01 0.04 0.09 0.18 0.32 0.46 0.68 0.90 0.88 0.85 0.84 0.74 0.69 0.67 0.66 0.73 0.79 0.78 0.75 0.69 0.71 0.79 0.76 0.61 0.49 0.46 0.48 0.46 0.43 0.43 0.48 0.46 0.40 0.37 0.39 0.40 0.39 0.41", "LAK, whole hole": "0.00 0.00 0.00 0.00 0.02 0.06 0.16 0.36 0.60 0.72 0.82 0.82 0.73 0.68 0.63 0.60 0.60 0.55 0.53 0.60 0.63 0.57 0.54 0.54 0.58 0.57 0.48 0.40 0.38 0.39 0.39 0.35 0.35 0.40 0.41 0.35 0.31 0.31 0.35 0.36 0.36"}, "peaks_in_eV_(and_Mb)": {"r²SCAN, whole hole": "533.2 (0.88), 537.9 (0.69), 540.3 (0.60), 542.9 (0.40), 544.9 (0.42)", "r²SCAN, half a hole": "533.1 (0.92), 537.6 (0.79), 540.1 (0.80), 544.7 (0.48)", "LAK, whole hole": "533.2 (0.84), 537.9 (0.64), 540.2 (0.58), 544.8 (0.41)"}, "edge_eV": {"r²SCAN, whole hole": 531.37, "r²SCAN, half a hole": 531.26, "LAK, whole hole": 531.26}, "mean_energy_eV": {"r²SCAN, whole hole": 538.46, "r²SCAN, half a hole": 538.6, "LAK, whole hole": 538.41}}, "absorption_with_the_defect": {"cross-section_in_Mb_at_every_0.5_eV_from_528_eV": {"r²SCAN, whole hole": "0.00 0.00 0.00 0.01 0.07 0.21 0.33 0.43 0.57 0.69 0.71 0.73 0.73 0.71 0.75 0.70 0.60 0.54 0.53 0.52 0.54 0.55 0.54 0.52 0.52 0.53 0.52 0.49 0.45 0.39 0.39 0.41 0.36 0.33 0.36 0.40 0.40 0.36 0.35 0.35 0.36", "r²SCAN, half a hole": "0.00 0.00 0.00 0.01 0.08 0.24 0.42 0.54 0.59 0.59 0.69 0.82 0.85 0.89 0.90 0.79 0.68 0.67 0.65 0.66 0.66 0.67 0.67 0.62 0.62 0.65 0.65 0.60 0.51 0.48 0.49 0.45 0.40 0.40 0.44 0.46 0.42 0.39 0.39 0.39 0.40", "LAK, whole hole": "0.00 0.00 0.00 0.03 0.16 0.28 0.29 0.39 0.55 0.67 0.70 0.73 0.76 0.75 0.74 0.65 0.53 0.52 0.51 0.48 0.49 0.52 0.51 0.51 0.51 0.52 0.50 0.47 0.43 0.39 0.38 0.38 0.35 0.34 0.37 0.39 0.37 0.34 0.33 0.35 0.36"}, "peaks_in_eV_(and_Mb)": {"r²SCAN, whole hole": "533.7 (0.73), 535.0 (0.75), 538.3 (0.55), 545.7 (0.40)", "r²SCAN, half a hole": "534.8 (0.91), 538.7 (0.68), 540.7 (0.65), 545.4 (0.46)", "LAK, whole hole": "534.0 (0.76), 540.5 (0.52), 545.5 (0.39)"}, "edge_eV": {"r²SCAN, whole hole": 530.63, "r²SCAN, half a hole": 530.53, "LAK, whole hole": 530.29}, "mean_energy_eV": {"r²SCAN, whole hole": 538.33, "r²SCAN, half a hole": 538.4, "LAK, whole hole": 538.25}}, "change_from_the_perfect_film_eV": {"edge": {"r²SCAN, whole hole": -0.74, "r²SCAN, half a hole": -0.73, "LAK, whole hole": -0.97}, "mean energy": {"r²SCAN, whole hole": -0.12, "r²SCAN, half a hole": -0.2, "LAK, whole hole": -0.16}}, "run_times": ["r²SCAN ground state, with core levels and field gradients, in VASP, 2 runs (173 to 174 atoms): 627 to 808 s each on 16 vCPUs (AMD EPYC).", "r²SCAN single point with a core hole, and its absorption at that density, in VASP, 2 runs (173 to 174 atoms): 1,736 to 2,549 s each on 16 vCPUs (AMD EPYC, Intel Xeon).", "r²SCAN single point with half a core hole, and its absorption at that density, in VASP, 2 runs (173 to 174 atoms): 1,857 to 2,174 s each on 16 vCPUs (AMD EPYC).", "LAK single point with a core hole, and its absorption at that density, in VASP, 2 runs (173 to 174 atoms): 2,489 to 3,082 s each on 16 vCPUs (AMD EPYC).", "LAK ground state, with core levels and field gradients, in VASP, 2 runs (173 to 174 atoms): 639 to 980 s each on 16 vCPUs (AMD EPYC, Intel Xeon)."]}